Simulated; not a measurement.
{"formula": "Ca2Au5Al2", "space_group": "P4/mmm", "property": "optical response and colour of a metal", "method": {"name": "r²SCAN", "program": "dft", "known_error": "In our tests on 21 metals, its reflectance near 633 nm missed the measured one by 4 percentage points in the median, but by 19 to 28 in copper, TiN and AuAl₂, and in an earlier test by 38 in VN."}, "notes": ["The spectrum is that of independent particles, without local fields or spin–orbit coupling. The free electrons' damping isn't calculated, but taken as 0.1 eV. The transitions between bands are smeared by 0.1 eV, and their lifetimes, which would smooth peaks and dips, are left out.", "A reflectance is a flat surface's at normal incidence, and the colour is that of its mirror reflection in daylight. They and ε are means over polarisations. The film is free-standing and has that mean ε, and the sunlight is AM1.5G. The sphere is far smaller than the wavelength, and a value for a range is a mean over photon energy.", "r²SCAN puts the filled d bands of Au too high, so any transitions from them begin too low, in a true metal by some tenths of an eV.", "The lowest plasmon is taken as the first energy at which ε₁ rises through zero with an ε₂ under 2, or under 5 if that zero is sharp. The strongest peak of energy loss can lie far higher. Over 8 eV ε₁ often grazes zero, so the plasmon can be many eV wide, and another zero could have counted. Its energy hasn't been tested against measurement."], "structure": {"cell": {"a": 4.599, "c": 8.646}, "sites": [["Ca", "1a", 0, 0, 0], ["Ca", "1b", 0, 0, 0.5], ["Au", "1c", 0.5, 0.5, 0], ["Au", "4i", 0, 0.5, 0.227], ["Al", "2h", 0.5, 0.5, 0.3473]], "relaxed_in": "r²SCAN", "starting_structure": "a calculated one from the Alexandria database"}, "values": {"unscreened_plasma_energy_of_free_electrons_eV": 5.89, "least_unscreened_plasma_energy_over_polarisations_eV": 4.71, "polarisation_of_plasmon_and_onset": "across c", "lowest_plasmon_eV": 11.4, "interband_onset_eV": null, "reflectance_percent": {"450 nm": 66, "550 nm": 66, "633 nm": 69, "650 nm": 70}, "permittivity_at_633_nm": {"ε1": -12, "ε2": 14}, "interband_ε2": {"0.5 eV": 69, "0.75 eV": 63, "1 eV": 34, "1.25 eV": 28, "1.5 eV": 18, "2 eV": 14, "3 eV": 6.8, "5 eV": 4.2}, "plasmonic_quality_−ε1/ε2_at_633_nm": 0.82, "colour_CIELAB": {"L*": 85, "a*": 2, "b*": 1, "C*": 2}, "sunlight_absorbed_by_an_opaque_piece_percent": 27, "daylight_through_a_10_nm_film_percent": 29, "width_of_hyperbolic_range_eV": 0.0, "absorption_of_a_small_sphere_in_water_um2_per_um3": {"400 to 700 nm": 21, "700 to 1350 nm": 3.7}, "mean_interband_ε2_from_800_to_2500_nm": 41}, "ground_state": {"method": "r²SCAN", "program": "dft", "energy_above_hull_meV_per_atom": 86, "magnetic_order": "none"}, "notes_on_the_results": {"notes": ["The free electrons' plasma energy is 5.89 eV (6.4 across c and 4.7 along c). The plasmon is given for light polarised across c, where the crystal conducts best. That polarisation's ε₁ first rises through zero at 8.06 eV, but with an ε₂ of 2.5 that is too damped to count as a plasmon. With such a loss a zero counts only if its width is under a fifth of its energy, and this one's width is 3.62 eV. The lowest zero that is sharp, or has little loss, is the plasmon at 11.40 eV.", "For light polarised across c, the ε₂ of the transitions between bands is already over 1 at 0.3 eV, the lowest energy that is looked at, so no onset is given. A clear window, in which it stays under 1 just above the plasmon, is looked for only where the plasmon lies under 5 eV.", "At 633 nm, by axis, ε is −14 + 12i across c and −7.2 + 19i along c. Depending on the polarisation, it reflects 73% across c and 61% along c, a contrast of 12 points.", "The absorption of a small sphere of it in water has no strong, clear peak between 0.5 and 5 eV, but rises to 86 μm² per μm³ by 5 eV. The sphere's plasmon needs ε₁ near −3.5 and a small ε₂.", "From 5.68 eV to 5.94 eV, ε₁ is negative for one polarisation and positive for another, and that is the widest of several such stretches. But to count as hyperbolic it has to be larger in size than ε₂ in both, and no such range is 0.05 eV wide. Within that stretch it comes nearest at 5.80 eV, where ε is −0.33 + 3.8i across c and 0.23 + 4.1i along c."]}, "run_times": {"this_property": ["r²SCAN single point with independent-particle optics (9 atoms, 384 k-points, 192-point k-mesh for the optics, 127 bands, k·p interpolation between the k-points): 1.7 min on 4 vCPUs (Intel Xeon)."]}}